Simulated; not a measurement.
{"formula": "Sr2LaTaN4", "space_group": "Pmn2_1", "property": "dielectric response", "method": {"name": "r²SCAN perturbation theory, at 0 K", "program": "dft", "known_error": "In our tests against measurements, in r²SCAN, electronic permittivities over 5, in transition metals' compounds, were typically 16% too high (12 crystals), and static ones under 20 in those compounds were 13% off (10, mostly measured at room temperature)."}, "notes": ["The indices and the reflectance, at normal incidence, hold well below the gap and above the vibrations, and the polarisability is by Clausius and Mossotti's relation. A single permittivity is a mean over directions, and the single index and the reflectance follow from the mean electronic permittivity. The principal indices are listed lowest first, and the birefringence is their spread.", "Tensors have x along a and y in the plane of a and b, and a Born tensor is that of the atom at its site's listed position, with a row for each direction of the field. An element's sites are numbered in the structure's order.", "The listed frequencies are harmonic, at Γ and transverse, with each degenerate set given once. Stability away from Γ wasn't calculated.", "The static permittivity is for a cell that keeps its shape, so it leaves out any part from a piezoelectric strain.", "The values leave out spin–orbit coupling.", "The remaining notes are on the crystal's structure and ground state.", "The gap in r²SCAN is typically 20 to 30% too narrow, by our tests."], "caution": "Some of these results are doubtful; see the notes after them.", "structure": {"cell": {"a": 7.745, "b": 7.073, "c": 5.701}, "sites": [["Sr", "4b", 0.2449, 0.167, 0], ["La", "2a", 0, 0.3609, 0.4941], ["Ta", "2a", 0, 0.6735, 0.9721], ["N", "2a", 0, 0.405, 0.0621], ["N", "2a", 0, 0.6662, 0.6345], ["N", "4b", 0.2183, 0.8053, 0.0495]], "relaxed_in": "r²SCAN", "starting_structure": "a calculated one from the Alexandria database"}, "values": {"static_permittivity": 13.2, "electronic_permittivity": 5.32, "ionic_permittivity": 7.87, "refractive_index": 2.31, "principal_refractive_indices": [2.228, 2.331, 2.361], "birefringence": 0.133, "reflectance_below_the_gap": 0.156, "electronic_polarisability_Å3_per_formula_unit": 22.0, "static_permittivity_tensor": [[14.0, 0, 0], [0, 9.72, 0], [0, 0, 15.9]], "electronic_permittivity_tensor": [[5.57, 0, 0], [0, 4.96, 0], [0, 0, 5.43]], "born_charges_e": [{"site": "Sr", "mean": 2.32, "tensor": [[2.08, 0.23, 0.03], [0.06, 2.56, 0.09], [0.14, 0.19, 2.33]]}, {"site": "La", "mean": 3.83, "tensor": [[4.36, 0, 0], [0, 3.11, 0.11], [0, 0.84, 4.02]]}, {"site": "Ta", "mean": 3.12, "tensor": [[3.81, 0, 0], [0, 2.42, 0.13], [0, -0.33, 3.12]]}, {"site": "N1", "mean": -2.75, "tensor": [[-1.73, 0, 0], [0, -3.25, 0.45], [0, 0.9, -3.28]]}, {"site": "N2", "mean": -2.87, "tensor": [[-1.84, 0, 0], [0, -2.32, -0.32], [0, -0.76, -4.45]]}, {"site": "N3", "mean": -2.98, "tensor": [[-4.37, -0.48, -0.28], [-0.47, -2.55, -0.24], [-0.49, -0.31, -2.03]]}], "infrared_active_frequencies_cm-1": [93, 102, 107, 108, 112, 133, 144, 147, 150, 155, 168, 172, 175, 182, 196, 200, 271, 276, 288, 319, 330, 368, 376, 388, 411, 460, 476, 499, 561, 582, 615, 638, 659, 793, 793], "permittivity_that_each_adds": [0.02, 0.02, 0.01, 0.05, 0.03, 0.0, 0.42, 0.21, 1.27, 0.03, 0.11, 1.17, 0.45, 0.03, 0.34, 0.09, 0.2, 0.0, 0.08, 0.01, 0.69, 0.01, 0.27, 0.07, 0.52, 0.16, 0.0, 0.01, 0.78, 0.01, 0.49, 0.24, 0.08, 0.01, 0.0], "other_optical_frequencies_cm-1": [54, 91, 117, 134, 172, 269, 300, 382, 468, 598], "highest_polar_longitudinal_frequency_cm-1": 797}, "ground_state": {"method": "r²SCAN", "program": "dft", "energy_above_hull_meV_per_atom": 18, "magnetic_order": "none"}, "notes_on_the_results": {"notes": ["The k-mesh may be coarse for the vibrations. It wasn't refined further, since a small error in their forces would change the static permittivity by under 4%.", "Of the 7.87 that the ions add to the mean permittivity, 1.27 comes from the vibration at 150 cm⁻¹ (kinetic energy 55% Sr and 35% Ta), 1.17 from that at 172 cm⁻¹ (40% Ta, 28% Sr, 22% La and 11% N) and 0.78 from that at 561 cm⁻¹ (91% N). The lowest vibration that adds 0.1 or more is at 144 cm⁻¹ (71% La and 20% Sr), and adds 0.42. The polar vibrations' mean frequency, weighted by what each adds and taken over inverse squares, is 207 cm⁻¹.", "The lowest optical vibration's kinetic energy is 36% La, 26% Sr, 26% Ta and 12% N, and the highest one's 99% N."]}, "run_times": {"this_property": ["r²SCAN DFPT Γ-point phonons, permittivity and Born charges with their ground state (16 atoms, 48 k-points, further k-points of its own for the field's response): 42 s on 16 vCPUs (AMD EPYC)."]}}